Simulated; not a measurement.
{"formula": "Y3ZrIn4", "space_group": "P4/mmm", "property": "Bader charges", "method": {"name": "r²SCAN, with Bader's analysis of the density", "program": "our DFT code", "known_error": "In our tests on over 100 crystals, our DFT code's and VASP's mean charges of an element differed by 0.01 e in the median, and by about 0.3 e at most, in perchlorates, where our DFT code's match a calculation with all the electrons."}, "notes": ["Sites are numbered by element in the order of the structure's list, and are given only where an element's atoms differ by 0.05 e or more.", "A Bader charge is not an oxidation state: in a salt it's usually smaller, and in an alloy it also counts how the atoms share the space.", "Our own script averages the atoms' charges, and gives any maximum of the density on a bond between two like atoms of a non-metal or metalloid to those atoms.", "Electrons between the atoms, as in an electride, count as an atom's unless the density has a maximum there.", "The remaining notes are on the crystal's structure and ground state.", "r²SCAN can give a metal moments that are too large, or that the real one lacks, and can choose the wrong order."], "caution": "The crystal's structure or ground state is in some doubt; see the notes after the results.", "values": {"mean_charges_e": {"Y": 1.4, "Zr": 0.89, "In": -1.27}, "charges_of_unlike_sites_e": {"In1": -1.39, "In2": -1.15}, "mean_basin_volumes_Å3": {"Y": 18.4, "Zr": 19.6, "In": 32.1}}, "structure": {"cell": {"a": 3.8, "c": 14.063}, "sites": [["Y", "1a", 0, 0, 0], ["Y", "2g", 0, 0, 0.2612], ["Zr", "1b", 0, 0, 0.5], ["In", "2h", 0.5, 0.5, 0.1305], ["In", "2h", 0.5, 0.5, 0.3899]], "relaxed_in": "r²SCAN", "starting_structure": "a calculated one from the Alexandria database"}, "ground_state": {"method": "r²SCAN", "program": "our DFT code", "energy_above_hull_meV_per_atom": 59, "magnetic_order": "ferromagnetic", "kind_of_order_is_decided_in_this_method": false}, "notes_on_the_results": {"notes": ["The remaining notes are on the crystal's structure and ground state.", "The magnetic order is undecided, since the lowest states are too close to rank with confidence."]}, "run_times": {"this_property": ["Our DFT code, r²SCAN single point with Bader charges (8 atoms, 484 k-points, spin-polarised): 88 s on 4 vCPUs (AMD EPYC)."]}}